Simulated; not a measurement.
{"material": "amorphous SiO₂/largely crystalline HfO₂ with an oxide layer of 75% Sr and 25% La", "family": "dipole layers between amorphous silica and largely crystalline hafnia", "design": {"dopant": "La", "codopant": "Sr", "share": 75}, "added_cations_1e14_per_cm2": {"La": 1.81, "Sr": 5.44}, "method": "Learned potentials made this structure. NEP89 quenched the two films, and PET-MAD relaxed them, and then, with every mass set to 25 u, melted the middle of the stack at 5000 K, held it at 3200 K for 4.5 ps, cooled it to 1400 K in 9 ps and then to 100 K, and relaxed it. r²SCAN at 500 eV (PAW, Γ point, dipole correction) then relaxed it for up to 12 steps, towards 0.12 eV/Å. Atoms tagged 0 stayed where the potentials put them, and those tagged 2 moved as one body. The undoped stacks' and crystalline oxides' values were calculated beforehand in the DFT code, with the same PAW files. A threshold shift is the vacuum step of a blank, which is the same stack with a layer of HfO₂, less this stack's.", "check_against_measurements": "This method missed its check: for six elements, differences between mean shifts were 0.32 V off, where 0.25 was allowed and predicting no change gives 0.44. That supports a large change's direction, and not its size. The other quantities are unchecked. Measured with Sr alone, in other stacks: the most negative of five caps of unknown dose (Kirsch et al., Applied Physics Letters, 2008), whose shifts were 0.25 to 0.6 V in size (Sivasubramani et al., VLSI Symposium 2007).", "limits": "There is no silicon channel, gate metal or fixed charge, and the layer was put at the interface by hand. The potentials have no explicit long-range electrostatics. PET-MAD's energies favour large dipoles more than r²SCAN's do, so it probably exaggerates differences between layers. The slab's free faces can set its gap. The melt's height is fixed by an assumed volume for each oxide, which the added thickness mostly repeats.", "note": "This is one small glass. Its step scatters from glass to glass by 0.6 to 1.2 V, depending on the layer, so only the mean of many is a prediction. A state's shares are as the DFT code divides it among the atoms, and another division would give other shares.", "zero_of_the_shifts": "The blank only adds HfO₂ to HfO₂, which should shift nothing, yet its vacuum step lies 0.26 ± 0.05 V from that of the stack with no layer, for an unknown cause. So the zero of these shifts is unsure by about that much, and those from the blank were mostly more negative than the measured ones.", "threshold_shift_of_all_cells_V": {"mean": -1.017, "standard_error": 0.077, "cells": 128, "mean_from_the_stack_with_no_layer": -0.752}, "r2SCAN": {"vacuum_step_hafnia_less_silica_eV": 0.181, "slab_gap_eV": 3.497, "highest_filled_state_shares": {"O": 0.92, "Si": 0.0, "Hf": 0.03, "Sr": 0.04, "La": 0.0}, "lowest_empty_state_shares": {"O": 0.69, "Si": 0.21, "Hf": 0.01, "Sr": 0.07, "La": 0.03}, "threshold_shift_V": -1.457, "largest_force_left_eV_per_angstrom": 0.083, "dopants": {"La": {"effective_coordination_number": 4.6, "oxygen_bond_angstrom": 2.354, "share_of_its_oxygens_on_Si": 0.8, "share_of_its_oxygens_on_Hf": 0.2}, "Sr": {"effective_coordination_number": 4.84, "oxygen_bond_angstrom": 2.498, "share_of_its_oxygens_on_Si": 0.48, "share_of_its_oxygens_on_Hf": 0.56}}, "Si_O_Si_bridges": 42, "oxygens_on_one_Si": 12, "O_O_bonds": 0}, "structure_from_the_learned_potentials": {"cell_angstrom": [10.5, 10.5, 29.0], "elements": "O O O O O O Si O Si Si Si O O O O O Si Si Si O O O O O O Si Si Si O O O Si O O O O Si O O O O Si O O O O Si Si O O Si Si O O Si O O O O O Si Si Si Si O O O Si O O O Si O O Hf O O Hf Hf Hf O O O Hf O O O O Hf O O O Hf O O Hf O O O O Hf O Hf O O Hf O O O O O O Hf Hf Hf O Hf Hf O O O Hf Hf O Hf O O O Hf O Hf O O O O O O O O Hf Hf O O Hf O O O O Sr Sr La O O Sr O La O O Sr Sr Sr", "tags": "01000110010010111010110110011101111010000110111101110000110000011010101022221112112112212212212122211122122221112211111112221112121121212122221111111111111111111", "positions_angstrom": [[2.609, 7.785, 8.134], [4.823, 2.948, 14.995], [5.663, 5.964, 8.35], [4.306, 8.141, 6.185], [8.296, 1.01, 6.022], [5.472, 6.305, 11.161], [8.047, 9.317, 11.218], [8.242, 5.737, 7.346], [5.286, 4.387, 8.284], [9.142, 4.609, 11.264], [10.488, 8.053, 6.299], [6.395, 3.799, 7.275], [3.503, 4.714, 11.005], [2.153, 3.563, 5.565], [5.436, 3.842, 9.833], [1.366, 9.956, 9.062], [1.987, 4.613, 11.645], [8.825, 5.439, 5.859], [1.296, 8.341, 8.885], [3.838, 4.085, 7.622], [2.672, 0.123, 11.713], [1.798, 5.841, 12.612], [0.274, 1.742, 5.855], [5.42, 4.132, 12.696], [7.374, 7.946, 11.928], [6.728, 1.001, 6.352], [0.624, 3.317, 6.1], [4.972, 9.026, 14.415], [7.647, 6.886, 9.632], [7.12, 9.862, 9.968], [6.477, 1.127, 7.98], [5.917, 0.068, 9.164], [7.594, 5.109, 11.507], [4.933, 0.586, 10.378], [4.544, 1.772, 12.564], [6.797, 8.0, 7.369], [0.348, 3.594, 9.233], [1.538, 8.068, 5.781], [9.853, 0.628, 8.05], [2.889, 5.972, 6.11], [6.051, 10.086, 5.928], [10.299, 7.598, 11.229], [0.985, 2.075, 9.438], [4.785, 4.361, 5.205], [4.832, 9.649, 12.833], [1.297, 4.553, 10.108], [4.238, 0.327, 11.925], [0.228, 0.59, 9.387], [9.567, 6.902, 5.561], [9.679, 3.69, 12.421], [7.065, 6.604, 11.106], [5.074, 4.738, 11.238], [9.976, 4.324, 5.53], [4.895, 9.647, 8.25], [7.15, 6.618, 8.163], [6.222, 2.207, 5.368], [9.818, 6.078, 11.128], [1.224, 7.701, 10.373], [7.487, 4.775, 5.096], [0.604, 3.731, 7.654], [3.409, 4.463, 6.088], [5.507, 8.925, 6.931], [6.265, 3.812, 5.654], [5.462, 2.691, 13.558], [4.475, 7.525, 14.107], [0.049, 7.833, 7.951], [9.976, 0.598, 10.76], [2.859, 7.511, 6.55], [9.345, 3.843, 9.786], [9.984, 9.557, 5.95], [9.336, 8.655, 10.472], [9.77, 0.587, 6.443], [8.986, 3.577, 21.89], [1.994, 8.828, 21.897], [7.237, 10.242, 22.375], [3.737, 1.182, 23.904], [2.019, 4.997, 18.43], [3.946, 6.003, 18.629], [1.981, 9.199, 19.743], [5.488, 2.329, 23.478], [6.477, 9.399, 14.837], [7.15, 1.047, 16.217], [3.742, 8.873, 23.855], [7.28, 5.963, 17.972], [6.97, 2.162, 13.672], [1.99, 6.106, 22.087], [7.24, 6.433, 23.899], [0.224, 10.141, 20.275], [7.238, 4.992, 22.374], [1.989, 3.578, 21.892], [8.999, 9.654, 15.536], [5.492, 3.575, 21.891], [3.738, 10.241, 22.378], [8.879, 9.912, 18.204], [8.988, 8.826, 21.893], [2.448, 8.255, 16.448], [0.24, 6.432, 23.901], [5.487, 0.854, 22.089], [7.239, 1.183, 23.9], [9.065, 4.606, 18.043], [7.964, 0.448, 14.367], [1.556, 8.453, 14.762], [8.988, 2.33, 23.475], [3.74, 3.624, 23.849], [3.818, 4.785, 20.307], [1.991, 7.577, 23.479], [1.989, 0.856, 22.089], [0.238, 1.184, 23.902], [3.74, 6.431, 23.9], [3.755, 10.111, 20.283], [0.175, 4.771, 20.276], [3.387, 7.771, 19.352], [0.239, 10.243, 22.378], [3.739, 4.992, 22.373], [8.963, 3.434, 19.708], [5.776, 7.016, 19.021], [5.36, 8.879, 19.71], [0.155, 6.11, 18.601], [3.74, 2.498, 19.103], [1.93, 9.728, 17.757], [5.632, 9.788, 17.982], [5.49, 7.578, 23.475], [1.989, 2.329, 23.477], [0.238, 8.874, 23.853], [5.588, 3.418, 19.736], [8.799, 6.975, 19.046], [7.266, 2.393, 19.241], [8.989, 0.853, 22.087], [2.001, 3.445, 19.695], [5.487, 8.826, 21.89], [7.374, 9.556, 16.93], [7.268, 4.75, 20.212], [5.49, 6.104, 22.085], [0.294, 2.473, 19.057], [7.236, 8.875, 23.85], [7.503, 7.617, 16.879], [7.239, 3.626, 23.851], [5.458, 4.621, 18.126], [0.236, 3.625, 23.848], [0.238, 4.993, 22.374], [8.989, 7.578, 23.478], [8.99, 6.105, 22.087], [7.13, 5.24, 16.109], [9.141, 8.812, 19.812], [1.933, 3.1, 12.179], [7.228, 9.54, 20.288], [0.746, 7.094, 16.956], [8.21, 10.301, 12.467], [8.134, 3.248, 15.858], [9.743, 7.516, 14.984], [2.467, 8.068, 12.752], [0.058, 8.09, 12.707], [3.926, 9.664, 15.498], [4.99, 5.427, 15.166], [3.643, 6.668, 16.753], [0.237, 1.623, 12.643], [9.638, 1.592, 14.692], [0.586, 7.69, 19.721], [0.003, 0.616, 17.081], [3.226, 2.36, 10.119], [4.658, 1.22, 16.861]]}, "structure_after_r2SCAN": {"cell_angstrom": [10.5, 10.5, 29.0], "elements": "O O O O O O Si O Si Si Si O O O O O Si Si Si O O O O O O Si Si Si O O O Si O O O O Si O O O O Si O O O O Si Si O O Si Si O O Si O O O O O Si Si Si Si O O O Si O O O Si O O Hf O O Hf Hf Hf O O O Hf O O O O Hf O O O Hf O O Hf O O O O Hf O Hf O O Hf O O O O O O Hf Hf Hf O Hf Hf O O O Hf Hf O Hf O O O Hf O Hf O O O O O O O O Hf Hf O O Hf O O O O Sr Sr La O O Sr O La O O Sr Sr Sr", "tags": "01000110010010111010110110011101111010000110111101110000110000011010101022221112112112212212212122211122122221112211111112221112121121212122221111111111111111111", "positions_angstrom": [[2.609, 7.785, 8.134], [4.963, 2.888, 15.018], [5.663, 5.964, 8.35], [4.306, 8.141, 6.185], [8.296, 1.01, 6.022], [5.526, 6.248, 11.165], [8.091, 9.286, 11.187], [8.242, 5.737, 7.346], [5.286, 4.387, 8.284], [9.211, 4.6, 11.252], [10.488, 8.053, 6.299], [6.395, 3.799, 7.275], [3.575, 4.659, 11.055], [2.153, 3.563, 5.565], [5.471, 3.811, 9.815], [1.388, 9.95, 9.027], [2.05, 4.572, 11.668], [8.825, 5.439, 5.859], [1.298, 8.334, 8.888], [3.838, 4.085, 7.622], [2.803, 0.015, 11.719], [1.831, 5.796, 12.623], [0.274, 1.742, 5.855], [5.548, 4.036, 12.68], [7.402, 7.929, 11.902], [6.728, 1.001, 6.352], [0.624, 3.317, 6.1], [5.205, 8.902, 14.357], [7.674, 6.857, 9.622], [7.178, 9.805, 9.905], [6.477, 1.127, 7.98], [5.96, 0.043, 9.158], [7.664, 5.089, 11.506], [5.027, 0.564, 10.396], [4.611, 1.704, 12.597], [6.797, 8.0, 7.369], [0.407, 3.582, 9.239], [1.538, 8.068, 5.781], [9.853, 0.628, 8.05], [2.889, 5.972, 6.11], [6.051, 10.086, 5.928], [10.372, 7.586, 11.261], [1.041, 2.057, 9.406], [4.785, 4.361, 5.205], [5.023, 9.58, 12.806], [1.379, 4.513, 10.116], [4.363, 0.255, 11.947], [0.262, 0.588, 9.365], [9.567, 6.902, 5.561], [9.762, 3.653, 12.373], [7.113, 6.573, 11.105], [5.149, 4.675, 11.254], [9.976, 4.324, 5.53], [4.895, 9.647, 8.25], [7.15, 6.618, 8.163], [6.222, 2.207, 5.368], [9.88, 6.071, 11.146], [1.273, 7.685, 10.367], [7.487, 4.775, 5.096], [0.604, 3.731, 7.654], [3.409, 4.463, 6.088], [5.507, 8.925, 6.931], [6.265, 3.812, 5.654], [5.577, 2.604, 13.576], [4.638, 7.419, 14.05], [0.049, 7.833, 7.951], [10.017, 0.581, 10.732], [2.859, 7.511, 6.55], [9.402, 3.856, 9.763], [9.984, 9.557, 5.95], [9.394, 8.616, 10.482], [9.77, 0.587, 6.443], [9.443, 3.38, 21.847], [2.45, 8.631, 21.854], [7.693, 10.044, 22.332], [4.193, 0.985, 23.861], [2.461, 4.825, 18.384], [4.375, 5.839, 18.58], [2.428, 9.01, 19.716], [5.945, 2.132, 23.435], [6.731, 9.175, 14.778], [7.29, 0.852, 16.18], [4.198, 8.676, 23.812], [7.72, 5.834, 17.939], [7.066, 2.034, 13.666], [2.446, 5.909, 22.044], [7.696, 6.235, 23.856], [0.671, 9.958, 20.23], [7.695, 4.794, 22.331], [2.446, 3.381, 21.85], [9.242, 9.578, 15.451], [5.948, 3.378, 21.848], [4.194, 10.044, 22.335], [9.298, 9.738, 18.13], [9.445, 8.629, 21.85], [2.79, 8.078, 16.39], [0.696, 6.235, 23.858], [5.943, 0.657, 22.046], [7.695, 0.986, 23.857], [9.497, 4.456, 18.009], [8.084, 0.335, 14.346], [1.776, 8.43, 14.777], [9.444, 2.132, 23.432], [4.196, 3.427, 23.806], [4.276, 4.608, 20.253], [2.447, 7.38, 23.436], [2.445, 0.659, 22.046], [0.694, 0.987, 23.859], [4.197, 6.233, 23.857], [4.198, 9.937, 20.24], [0.626, 4.592, 20.231], [3.828, 7.573, 19.362], [0.695, 10.046, 22.335], [4.195, 4.794, 22.33], [9.422, 3.267, 19.672], [6.214, 6.854, 18.955], [5.787, 8.696, 19.69], [0.591, 5.928, 18.567], [4.186, 2.335, 19.067], [2.338, 9.537, 17.713], [5.989, 9.592, 17.952], [5.946, 7.381, 23.432], [2.445, 2.132, 23.434], [0.694, 8.677, 23.81], [6.042, 3.264, 19.683], [9.24, 6.82, 19.006], [7.73, 2.268, 19.094], [9.445, 0.656, 22.044], [2.45, 3.28, 19.658], [5.943, 8.629, 21.847], [7.734, 9.405, 16.924], [7.715, 4.569, 20.175], [5.946, 5.906, 22.042], [0.743, 2.313, 19.01], [7.692, 8.678, 23.807], [7.98, 7.484, 16.833], [7.695, 3.428, 23.808], [5.91, 4.459, 18.072], [0.692, 3.428, 23.805], [0.695, 4.796, 22.332], [9.446, 7.381, 23.435], [9.446, 5.908, 22.044], [7.559, 5.13, 16.056], [9.588, 8.656, 19.766], [2.009, 3.05, 12.178], [7.674, 9.374, 20.224], [1.137, 6.904, 16.898], [8.257, 10.291, 12.406], [8.356, 3.021, 16.106], [9.974, 7.366, 15.042], [2.597, 8.006, 12.758], [0.17, 8.087, 12.725], [4.198, 9.556, 15.458], [5.401, 5.358, 15.132], [4.042, 6.532, 16.721], [0.284, 1.593, 12.637], [9.758, 1.52, 14.673], [1.031, 7.511, 19.662], [0.41, 0.4, 16.959], [3.274, 2.291, 10.194], [4.903, 1.024, 16.897]]}, "run_times": ["melt and quench of 2 cells with the learned potential PET-MAD, 64 runs (161 atoms): 2,054 to 5,359 s each on 4 vCPUs (AMD EPYC, Intel Xeon).", "r²SCAN relaxation, 128 runs (161 atoms): 134 to 1,491 s each on 16 vCPUs (AMD EPYC, Intel Xeon).", "HSE06 single point, 4 runs (161 atoms): 350 to 534 s each on 16 vCPUs (AMD EPYC)."]}